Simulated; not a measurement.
{"formula": "Au3Sb", "space_group": "Cmcm", "property": "relaxed structure and formation energy", "method": {"name": "r²SCAN", "program": "our DFT code", "known_error": "On compounds other than oxides and halides in our tests, it missed measured formation enthalpies by 0.06 eV per atom and volumes by 1.6% on average. Its competing phases and elements may have used any of our builds. Put on one zero, their energies agreed within 0.13 meV per atom in nine of ten, but about one magnetic run in fifty ended in another state."}, "notes": ["A learned potential took the relaxation's first steps, and DFT finished it. No distortion of lower symmetry was looked for, except any that an order of spins or orbitals brings, so the crystal may be unstable against one.", "The values with spin–orbit coupling rest on a further run, with no atom moved. All the others leave it out. In our tests on six compounds, our DFT code and VASP differed by 0.01 eV per atom on average in the coupling's effect on the formation energy.", "The hull is built from a list of measured and predicted phases of these elements, in the same method. Most of those were relaxed by a learned potential and then loosely by DFT, which in a few left the potential's cell as it was.", "In our tests the cohesive energies of 22 transition metals missed by 0.4 eV per atom on average, and a compound carries its elements' errors in proportion.", "The states at the Fermi level are averaged over about 0.1 eV.", "A label such as Au1 counts that element's sites, in the structure's order.", "The formation energy is relative to fcc Au and rhombohedral Sb."], "structure": {"cell": {"a": 6.927, "b": 9.891, "c": 4.629}, "sites": [["Au", "4c", 0, 0.1901, 0.25], ["Au", "8g", 0.2098, 0.9166, 0.25], ["Sb", "4c", 0, 0.6451, 0.25]], "relaxed_in": "r²SCAN", "before_relaxation": {"source": "a calculated one from the Alexandria database", "space_group": "Cmcm", "cell": {"a": 6.823, "b": 9.931, "c": 4.775}, "sites": [["Au", "4c", 0, 0.1845, 0.25], ["Au", "8g", 0.2155, 0.9157, 0.25], ["Sb", "4c", 0, 0.6437, 0.25]]}}, "values": {"formation_energy_eV_per_atom": 0.094, "energy_above_hull_meV_per_atom": 116, "cohesive_energy_eV_per_atom": 3.11, "band_gap_eV": 0.0, "states_at_fermi_level_per_eV_per_atom": 0.29, "unenhanced_sommerfeld_coefficient_mJ_per_K2_per_mol_of_atoms": 0.67, "density_g_per_cm3": 14.93, "volume_Å3_per_atom": 19.82, "magnetic_order": "none", "formation_energy_with_spin_orbit_eV_per_atom": 0.108, "band_gap_with_spin_orbit_eV": 0.0, "states_at_fermi_level_with_spin_orbit_per_eV_per_atom": 0.3, "dimensions_of_bonding": 3, "is_polar": false, "nearest_neighbours_Å": {"Au–Sb": 2.83, "Au–Au": 2.84}, "neighbours": {"Au1": "4 Sb (2 at 2.83 and 2 at 3.49 Å) and 8 Au (4 at 2.93, 2 at 3.01 and 2 at 3.07 Å) [distorted anticuboctahedron]", "Au2": "7 Au at 2.84 to 3.07 Å and 4 Sb (1 at 3.02, 1 at 3.05 and 2 at 3.13 Å)", "Sb": "12 Au at 2.83 to 3.49 Å"}, "shortest_distances_of_other_pairs_Å": {"Sb–Sb": 3.69}, "lowest_mixture_of_other_formulas": [{"formula": "Au", "share_of_atoms": 0.625}, {"formula": "AuSb2", "space_group": "Pa-3", "share_of_atoms": 0.375, "formation_energy_eV_per_atom": -0.059, "structure_is_from": "the Materials Project"}], "energy_above_that_mixture_meV_per_atom": 116}, "notes_on_the_results": {"notes": ["Another structure of this formula, one from Alexandria in space group Pnma, lies 47 meV per atom below the crystal. That structure has a formation energy of 0.047 eV per atom and 20.7 Å³ per atom, and is listed with 16 atoms in its primitive cell. On its own mesh of k-points, that structure's gap is zero in r²SCAN.", "No lower state came from starting with parallel spins."]}, "run_times": {"relaxation_and_ground_state": ["The learned potential PET-MAD, first guess at the structure, which DFT may not use (8 atoms): 13 s on 4 vCPUs (AMD EPYC).", "Our DFT code, r²SCAN single point, 5 runs (8 atoms): from 16 s (192 k-points, light settings) to 40 s (588 k-points) on 4 vCPUs (Intel Xeon), summing to 2.1 min.", "Our DFT code, r²SCAN relaxation, 2 runs (8 atoms, 7 steps): 17 s (588 k-points) and 19 s (240 k-points) on 16 vCPUs (Intel Xeon).", "Our DFT code, r²SCAN single point with band energies (8 atoms, 288 k-points, bands at 241 k-points): 17 s on 16 vCPUs (Intel Xeon).", "Our DFT code, r²SCAN single point with density of states (8 atoms, 147 k-points, 1,176-point k-mesh for the density of states): 15 s on 16 vCPUs (Intel Xeon).", "Our DFT code, r²SCAN+SOC single point with density of states (8 atoms, 147 k-points, 1,176-point k-mesh for the density of states): 40 s on 16 vCPUs (Intel Xeon).", "Together these used 38 vCPU-minutes."]}}